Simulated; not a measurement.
{"formula": "CaCr2B6", "space_group": "Immm", "property": "magnetic ground state among collinear orders", "method": {"name": "r²SCAN", "program": "dft", "known_error": "On metals of V to Ni other than oxides and halides in our tests, it told rightly whether a magnet has a net moment or is an antiferromagnet in 82 of 96, made strong magnets' net moments 14% too large on average, and gave moments to 13 of 22 that have no magnetic order. Its competing phases and elements may have used any of our builds. Put on one zero, their energies agreed within 0.13 meV per atom in nine of ten, but about one magnetic run in fifty ended in another state."}, "notes": ["The moments are spins alone, and a site's is that within a sphere whose radius is about 0.4 of its atom's shortest bond.", "r²SCAN puts the magnetic metals Cr, Fe and Co too low in energy beside many of their compounds, so one that has been made can seem unstable, most of all where that element is among its competing phases.", "Plain r²SCAN's moments in the antiferromagnetic metals that we tested were about right where the measured ones are large, but 1 to 2 μB too high where those are about 2 μB or less. Plain r²SCAN also gives moments, small or large, to many metals that have no magnetic order."], "caution": "Some of these results are doubtful; see the notes after them.", "structure": {"cell": {"a": 3.057, "b": 6.596, "c": 8.272}, "sites": [["Ca", "2a", 0, 0, 0], ["Cr", "4j", 0.5, 0, 0.3438], ["B", "4h", 0, 0.1376, 0.5], ["B", "8l", 0, 0.2353, 0.3026]], "relaxed_in": "r²SCAN", "starting_structure": "a calculated one from the Open Quantum Materials Database"}, "values": {"magnetic_order": "antiferromagnetic", "kind_of_order_is_decided_in_this_method": true, "net_moment_μB_per_formula_unit": 0.0, "site_moments_μB": {"Cr": [1.09, -1.09]}, "list_of_orders": [{"order": "the ground state's order (spins opposed in all of the Cr–Cr pairs at 2.60 Å, all at 3.03 Å, half at 3.92 Å and all at 6.56 Å)", "energy_meV_per_magnetic_atom": -30}, {"order": "spins opposed in all of the Cr–Cr pairs at 2.60 Å, all at 3.03 Å, half at 3.92 Å and none at 6.56 Å", "energy_meV_per_magnetic_atom": -23}, {"order": "spins opposed in none of the Cr–Cr pairs at 2.60 Å, all at 3.03 Å, half at 3.92 Å and none at 6.56 Å (0.7 μB on Cr)", "energy_meV_per_magnetic_atom": -7.6}, {"order": "spins opposed in all of the Cr–Cr pairs at 2.60 Å, none at 3.03 Å, half at 3.92 Å and all at 6.56 Å (0.3 μB on Cr)", "energy_meV_per_magnetic_atom": -4.6}, {"order": "no moments", "energy_meV_per_magnetic_atom": 0}]}, "ground_state": {"method": "r²SCAN", "program": "dft", "energy_above_hull_meV_per_atom": 9}, "notes_on_the_results": {"notes": ["By their coarse meshes of k-points, the list's energies can be several meV off.", "Spins are opposed in all of the Cr–Cr pairs at 2.58 Å and in all at 3.06 Å.", "This is the lowest state found from 18 collinear starts. The list's distances and energies, per Cr, are from rougher runs with fewer k-points, on the structure relaxed from parallel spins. With the two compared states relaxed and with the full k-points, this state lies 41 meV per Cr below the state without moments. The list leaves out further states, from −2.1 up."]}}